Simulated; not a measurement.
{"formula": "AcZr2F11", "space_group": "Ibam", "property": "Bader charges", "method": {"name": "r²SCAN, with Bader's analysis of the density", "program": "our DFT code", "known_error": "In our tests on over 100 crystals, our DFT code's and VASP's mean charges of an element differed by 0.01 e in the median, and by about 0.3 e at most, in perchlorates, where our DFT code's match a calculation with all the electrons."}, "notes": ["A Bader charge is not an oxidation state: in a salt it's usually smaller, and in an alloy it also counts how the atoms share the space.", "Our own script averages the atoms' charges, and gives any maximum of the density on a bond between two like atoms of a non-metal or metalloid to those atoms.", "The values leave out spin–orbit coupling.", "The remaining notes are on the crystal's structure and ground state.", "The gap of a halide in r²SCAN is typically 25 to 35% too narrow, by our tests."], "values": {"mean_charges_e": {"Ac": 2.56, "Zr": 2.92, "F": -0.76}, "mean_basin_volumes_Å3": {"Ac": 21.1, "Zr": 9.7, "F": 15.5}}, "structure": {"cell": {"a": 7.839, "b": 10.246, "c": 11.503}, "sites": [["Ac", "4a", 0, 0, 0.25], ["Zr", "8j", 0.1294, 0.32, 0], ["F", "4d", 0.5, 0, 0], ["F", "8j", 0.1319, 0.7202, 0], ["F", "16k", 0.1027, 0.1901, 0.1321], ["F", "16k", 0.2406, 0.0779, 0.3763]], "relaxed_in": "r²SCAN", "starting_structure": "a calculated one from the Alexandria database"}, "ground_state": {"method": "r²SCAN", "program": "our DFT code", "energy_above_hull_meV_per_atom": 11, "magnetic_order": "none"}, "notes_on_the_results": {"notes": ["The basins leave out 9% of the cell, where the density is under 0.001 electrons per bohr³."]}, "run_times": {"this_property": ["Our DFT code, r²SCAN single point with Bader charges (28 atoms, 96 k-points): 21 s on 16 vCPUs (Intel Xeon)."]}}